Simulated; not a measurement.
{"formula": "Sr2CaWO6", "space_group": "P2_1/c", "property": "electronic permittivity and Born charges", "method": {"name": "HSE06 perturbation theory, with the ions held, on the structure from r²SCAN", "program": "dft", "known_error": "In our tests of HSE06 on 19 crystals without moments, the electronic permittivity was typically 2% from the measured one, and at worst 35% too low."}, "notes": ["The indices and the reflectance, at normal incidence, hold well below the gap and above the vibrations, and the polarisability is by Clausius and Mossotti's relation. A single permittivity is a mean over directions, and the single index and the reflectance follow from the mean electronic permittivity. The principal indices are listed lowest first, and the birefringence is their spread.", "Tensors have x along a and y in the plane of a and b, and a Born tensor is that of the atom at its site's listed position, with a row for each direction of the field. An element's sites are numbered in the structure's order.", "The structure's stability wasn't tested in HSE06.", "The values leave out spin–orbit coupling.", "The remaining notes are on the crystal's structure and ground state.", "In a wide-gap oxide of Ti, V, Nb, Ta, Mo or W, the gap in r²SCAN is typically 0 to 15% below the measured edge of absorption, by our tests."], "caution": "Some of these results are doubtful; see the notes after them.", "values": {"electronic_permittivity": 3.78, "refractive_index": 1.94, "principal_refractive_indices": [1.936, 1.947, 1.952], "birefringence": 0.016, "reflectance_below_the_gap": 0.103, "electronic_polarisability_Å3_per_formula_unit": 15.9, "electronic_permittivity_tensor": [[3.79, 0, 0.03], [0, 3.79, 0], [0.03, 0, 3.77]], "born_charges_e": [{"site": "Sr", "mean": 2.5, "tensor": [[2.55, 0.12, 0.12], [0.15, 2.49, 0.09], [-0.05, 0.18, 2.46]]}, {"site": "Ca", "mean": 2.93, "tensor": [[2.89, 0.23, -0.31], [-0.17, 2.97, 0.04], [0.27, 0.11, 2.93]]}, {"site": "W", "mean": 7.09, "tensor": [[7.13, 0.16, 0.11], [0.15, 7.06, -0.14], [0.08, -0.04, 7.09]]}, {"site": "O1", "mean": -2.49, "tensor": [[-3.22, 1.08, -0.27], [1.05, -2.51, 0.21], [-0.33, 0.17, -1.76]]}, {"site": "O2", "mean": -2.51, "tensor": [[-2.43, -1.06, -0.3], [-1.1, -3.32, -0.44], [-0.33, -0.44, -1.78]]}, {"site": "O3", "mean": -2.51, "tensor": [[-1.91, 0.03, 0.56], [0.07, -1.68, 0.23], [0.54, 0.23, -3.93]]}]}, "structure": {"cell": {"a": 5.759, "b": 5.876, "c": 10.026, "beta": 125.21}, "sites": [["Sr", "4e", 0.2391, 0.0429, 0.7484], ["Ca", "2a", 0, 0, 0], ["W", "2d", 0.5, 0, 0.5], ["O", "4e", 0.1915, 0.187, 0.4603], ["O", "4e", 0.2695, 0.7322, 0.4524], ["O", "4e", 0.3555, 0.0275, 0.2732]], "relaxed_in": "r²SCAN", "starting_structure": "a measured one from the Crystallography Open Database"}, "ground_state": {"method": "r²SCAN", "program": "dft", "energy_above_hull_meV_per_atom": 0, "magnetic_order": "none"}, "notes_on_the_results": {"notes": ["The field's k-mesh was a little too coarse. So HSE06's response is corrected by two thirds of the change that r²SCAN shows from that mesh to a converged one, since HSE06's electronic permittivity changed by about that share in our tests. Uncorrected, the mean electronic permittivity is 3.73."]}, "run_times": {"this_property": ["HSE06 single point (20 atoms, 8 k-points): 30 s on 16 vCPUs (AMD EPYC).", "HSE06 DFPT permittivity and Born charges with their ground state (20 atoms, 8 k-points): 4.5 min on 16 vCPUs (AMD EPYC).", "r²SCAN DFPT permittivity and Born charges with their ground state, 2 runs (20 atoms): 30 s (8 k-points) and 1.9 min (36 k-points, 144-point k-mesh for the field's response in a reduced basis) on 16 vCPUs (AMD EPYC).", "Together these used 2.0 vCPU-hours."]}}